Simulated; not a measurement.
{"formula": "Ca2(PO4)Cl", "space_group": "Pbcm", "property": "Bader charges", "method": {"name": "r²SCAN, with Bader's analysis of the density", "program": "our DFT code", "known_error": "In our tests on over 100 crystals, our DFT code's and VASP's mean charges of an element differed by 0.01 e in the median, and by about 0.3 e at most, in perchlorates, where our DFT code's match a calculation with all the electrons."}, "notes": ["A Bader charge is not an oxidation state: in a salt it's usually smaller, and in an alloy it also counts how the atoms share the space.", "Our own script averages the atoms' charges, and gives any maximum of the density on a bond between two like atoms of a non-metal or metalloid to those atoms.", "The remaining notes are on the crystal's structure and ground state.", "The gap in r²SCAN is typically 20 to 30% too narrow, by our tests."], "structure": {"cell": {"a": 6.169, "b": 6.984, "c": 10.798}, "sites": [["Ca", "4c", 0.1323, 0.25, 0], ["Ca", "4d", 0.37, 0.5286, 0.25], ["P", "4c", 0.6358, 0.25, 0], ["O", "8e", 0.217, 0.576, 0.0231], ["O", "8e", 0.4878, 0.2284, 0.6151], ["Cl", "4d", 0.0124, 0.2878, 0.25]], "relaxed_in": "r²SCAN", "starting_structure": "a measured one from the Crystallography Open Database"}, "values": {"mean_charges_e": {"Ca": 1.65, "P": 3.87, "O": -1.59, "Cl": -0.81}, "mean_basin_volumes_Å3": {"Ca": 12.1, "P": 2.7, "O": 15.1, "Cl": 29.0}}, "ground_state": {"method": "r²SCAN", "program": "our DFT code", "energy_above_hull_meV_per_atom": 0, "magnetic_order": "none"}, "run_times": {"this_property": ["Our DFT code, r²SCAN single point with Bader charges (32 atoms, 90 k-points): 19 s on 16 vCPUs (AMD EPYC)."]}}